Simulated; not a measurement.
{"step": "Mo((CH3)3CN)2Cl2* → Mo((CH3)3CN)2Cl* + Cl*", "covered_by": "(CH3)3CN*, 4 in the cell, or 2.3 a nm²", "face": "Mo(110)", "about": "Part of a network of reactions for the thermal atomic layer deposition of Mo on itself. The slab was cut from the crystal at rev-vdW-DF2's lattice (a = 3.149 Å), and is 6.7 Å thick, with its lowest 50% of atoms held. In rev-vdW-DF2's tests of this slab with Cl, CO and an adatom, a finer k-mesh than the energies' moved an energy of adsorption by up to 0.03 eV (1.5%), a wider cell (where the site was the same) by 0.02 eV (0.8%), and more held layers by 0.02 eV (0.9%), where the percentages are of those energies' mean size. ", "method": "Plane-wave PAW DFT in our DFT code. rev-vdW-DF2 made the structures and vibrations, from starts that learned potentials proposed, and r²SCAN+rVV10, optB88-vdW and RPBE are single points on those structures. optB88-vdW is close kin to rev-vdW-DF2, so their agreement shows little. RPBE has no dispersion, so it binds large fragments too weakly, to the slab and to each other. A star marks what is adsorbed. Energies are electronic, with no zero-point energy unless they say so. PET-MAD ran with D3 dispersion. The slab is Mo100, with its lowest 50 atoms held, in a cell of 1.75 nm² by 25 Å, with a dipole correction. Its k-mesh is 2×2 shifted for structures and 3×3 for energies, which are extrapolated from a Gaussian smearing of 0.2 eV. Each energy had a search for lower electronic states. rev-vdW-DF2's also tested for a magnet, and the other methods have spin only where it found one. In a bond or a structure the slab's atoms are marked (s) and the layer's (l), and z is from the slab's highest atom under the layer alone. Atoms count as bonded within 1.22 times the sum of their covalent radii plus 0.1 Å, and hollows of different stacking aren't told apart. Wavenumbers are with the slab held still, so by the reduced mass the stretch of a bond to one of its atoms is too low, by up to about half where that atom is much the lighter. The layer is held still too, so the stretch of a heavy atom's bond to one of its light atoms can be several times too low. The layer's copies are spectators, and whatever the equation names is added to them. Every structure has that same count, which stay whole on the slab but are arranged anew, and its energy is taken against the layer alone, as its own search arranged it, which needn't be the lowest way. What is added can squeeze the spectators into the rest of a small cell, which can cost more than on a wide face at this coverage. Only a metal atom that is added, bare or in a complex, may bond to spectators, and not if one of its ligands is their like. Any other bond to one counts as another species, and so as another step. Whether such a layer would form, or last at a process's temperature, isn't tested here. Each reactant and product is at its lowest found, in a cell of its own with the whole layer. But Mo((CH3)3CN)2Cl2* was sought by landing the free molecule, so a lower form may lie behind a barrier. A path may pass through such a form, and the values still count from the given one.", "the_layer_alone_in_rev-vdW-DF2": {"copies_by_their_bonds": {"N to 3 Mo": 4}}, "search": "The learned potential PET-MAD began 18 scans and 40 guesses with the bonds half made, tried tops in 64 further arrangements of the spectators, and refined the lowest. DFT tried 3 of its lowest paths, and a lower one may exist. Moves between sites, of the spectators too, are taken to be faster than the step.", "known_errors": ["Against 15 barriers of small molecules on Ru, Rh, Ir and NiAl, derived from measurements (three are those of functionals that match molecular beams, one of them RPBE), the mean absolute error was 0.41 eV (46% of the mean size) in rev-vdW-DF2, 0.50 (55%) in r²SCAN+rVV10, 0.35 (39%) in optB88-vdW and 0.16 (18%) in RPBE. On average rev-vdW-DF2 put the 7 from the gas 0.56 eV (77%) too low, the 5 splittings on the surface 0.29 eV (31%) too low and the 3 recombinations 0.28 eV (22%) too high. In rev-vdW-DF2, 29 differences between them of over 0.2 eV (0.87 on average) were 58% off, and 86% had the right sign. So rev-vdW-DF2 missed our pass mark (0.2 eV and 25%, with differences under 50% off and 85% right in sign). RPBE met it. Trends between faces are barely tested. No measured case had a halogen, a precursor or a large ligand, or was on Mo or a silicide.", "In all 26 whole reactions that were checked against tabulated enthalpies (of metal halides, carbonyls and RuO₄), all four methods put the way from the gaseous precursor to the film too far uphill, by a mean 1.6 to 1.9 eV a molecule (47% to 57% of the mean size). Their spread doesn't show this error, and how it's shared among the steps is unknown.", "That check is of clean faces. Among spectators only two values were checked, water's binding among O on Ru and CO's barrier to burning among O on Rh (with 0.44 of a layer, against the measured 0.5), and the mean absolute error was 0.18 eV (20% of the mean size) in rev-vdW-DF2, 0.33 (37%) in r²SCAN+rVV10, 0.18 (21%) in optB88-vdW and 0.27 (30%) in RPBE. These are too few for a pass.", "A lower arrangement may exist. A fragment that is no step's reactant has seldom had such a start.", "Of 161 random states and tops on covered faces, a search twice as long from another seed found one lower by over 0.1 eV for 29 (18%), by 1.12 eV at most, and only a higher one for 25. It found one for 1 of the 2 that had none.", "In 14 random cases with no spin in the narrower cells, VASP's r²SCAN+rVV10 gave the saddles' heights over their two ends within 0.008 eV of this program's on average (1.0% of their mean size), and 0.04 eV at worst."], "outcome": "The top is a saddle that was converged on DFT's forces, with a negative curvature along its mode. DFT relaxations from its two sides gave the structures before and after it. Those could stop at 0.05 eV/Å, so either may be a shelf and no true minimum.", "top_above_the_reactants_eV": {"covered": {"rev-vdW-DF2": 0.17, "r²SCAN+rVV10": 0.23, "optB88-vdW": 0.11, "RPBE": -0.06, "range": "0.29 eV, 204% of their mean size (0.12 eV without RPBE)"}, "clean": {"rev-vdW-DF2": 0.11, "r²SCAN+rVV10": 0.06, "optB88-vdW": 0.23, "RPBE": 0.56}}, "top_above_the_free_molecule_eV": {"covered": {"rev-vdW-DF2": -3.27, "r²SCAN+rVV10": -3.91, "optB88-vdW": -3.45, "RPBE": 1.6, "range": "5.51 eV, 180% of their mean size (0.64 eV without RPBE)", "signs": "differ, but only by RPBE's"}, "clean": {"rev-vdW-DF2": -5.42, "r²SCAN+rVV10": -6.06, "optB88-vdW": -5.31, "RPBE": -1.76}}, "rise_of_the_top_from_the_clean_face_eV": {"rev-vdW-DF2": 2.15, "r²SCAN+rVV10": 2.15, "optB88-vdW": 1.86, "RPBE": 3.37, "range": "1.51 eV, 63% of their mean size (0.29 eV without RPBE)", "signs": "agree"}, "entrance": "PET-MAD pressed the molecule through the layer onto the slab and lifted it off in several ways, and DFT relaxed only the highest point of the lowest one or two, with the height of its centre held and springs that keep its bonds from stretching far, which can raise it. A point whose layer then moved by over 0.8 Å is passed over, so the easiest way in may be lower. It lay 4.5 Å from the slab, and at -0.54 eV against the free molecule in rev-vdW-DF2. So no clear barrier over the gas was seen, but the potential may hide one further in. The layer moved by up to 0.3 Å in that relaxation, so a point further in may lie higher.", "rates": {"about": "By transition-state theory, at kT/h over the highest in free energy of the top and the two sides, with no tunnelling, diffusion or count of equivalent paths. Where two fragments meet, a constant is per site, and is to be multiplied by both coverages. The adsorbate's atoms vibrate harmonically on a rigid slab, with imaginary modes and those under 50 cm⁻¹ raised to that, which understates the entropy of what is loosely bound. They leave out the layer's own vibrations and the entropy of its arrangements. The products apart have no energy here, so no rise to them is counted.", "°C": [200, 300, 400], "forward": {"rev-vdW-DF2_zero_point_change_to_the_top_eV": 0.0, "rev-vdW-DF2_prefactor_over_the_top_at_300_°C_per_s": "7.1e+12", "log10_rate_constant_per_s": {"rev-vdW-DF2": [11.1, 11.4, 11.6], "r²SCAN+rVV10": [10.4, 10.9, 11.2], "optB88-vdW": [11.7, 11.9, 12.1], "RPBE": [13.0, 13.1, 13.1], "range": [2.6, 2.2, 1.9], "range_without_RPBE": [1.3, 1.0, 0.9]}}, "from_the_gas": {"about": "Of an ideal gas that is trapped at every collision, and then either leaves or takes this step, on 15 sites a nm². It assumes a free way to where the path begins, which may be a ready hole in the layer, so the real chance may be orders of magnitude lower.", "collisions_per_site_and_s_at_10_Pa": [4600.0, 4200.0, 3900.0], "log10_chance_per_collision_if_the_way_in_is_free": {"rev-vdW-DF2": [0.0, 0.0, 0.0], "r²SCAN+rVV10": [0.0, 0.0, 0.0], "optB88-vdW": [0.0, 0.0, 0.0], "RPBE": [-27.2, -23.9, -21.6], "range": [27.2, 23.9, 21.6], "range_without_RPBE": [0.0, 0.0, 0.0]}}}, "in_rev-vdW-DF2": {"apart": {"Mo((CH3)3CN)2Cl2*": "Mo to 3 Mo; N to 1 Mo (×2); Cl to 1 Mo; Cl to 3 Mo"}, "along_the_path": {"before": {"eV_against_the_top_on_the_structures_mesh": -0.1, "parting_Mo1–Cl30_Å": 2.76, "bonded": "Mo to 3 Mo; N to 1 Mo (×2); Cl to 2 Mo; Cl to 1 Mo"}, "top": {"eV_against_the_top_on_the_structures_mesh": 0.0, "parting_Mo1–Cl30_Å": 3.52, "bonded": "Mo to 3 Mo; N to 1 Mo (×2); Cl to 2 Mo (×2)"}, "after": {"eV_against_the_top_on_the_structures_mesh": -0.04, "parting_Mo1–Cl30_Å": 3.96, "bonded": "Mo to 3 Mo; N to 1 Mo (×2); Cl to 3 Mo; Cl to 2 Mo"}}, "at_the_top": {"bonds_to_the_slab_Å": {"Mo1–Mo(s)": [2.52, 2.65, 2.7], "N15–Mo(s)": [2.01], "N29–Mo(s)": [2.01], "Cl30–Mo(s)": [2.51, 2.52], "Cl31–Mo(s)": [2.65, 2.77]}, "own_bonds_Å": {"C2–C6": 1.51, "C6–C7": 1.54, "C6–C11": 1.54, "Mo1–N15": 1.93, "C6–N15": 1.47, "C16–C20": 1.54, "C20–C21": 1.52, "C20–C25": 1.53, "Mo1–N29": 1.93, "C20–N29": 1.47, "Mo1–Cl31": 2.47}, "bader_charge_e": -1.83, "bader_charges_e": {"Mo1": 1.06, "C2": 0.03, "C6": 0.36, "C7": 0.02, "C11": 0.02, "N15": -1.13, "C16": -0.0, "C20": 0.36, "C21": 0.01, "C25": 0.02, "N29": -1.14, "Cl30": -0.63, "Cl31": -0.62}, "work_function_eV": {"the_layer_alone": 3.71, "with_it": 3.33}, "wavenumbers_cm-1": "49 73 80 91 98 109 119 125 130 135 158 159 167 178 196 213 219 245 247 249 254 272 285 304 309 326 362 365 382 388 403 481 489 506 522 620 644 790 794 891 895 906 918 926 932 964 970 1002 1003 1016 1018 1155 1161 1187 1198 1213 1220 1318 1331 1335 1336 1360 1362 1393 1404 1407 1416 1422 1427 1429 1432 1437 1442 1450 1457 2850 2896 2899 2925 2943 2946 2949 2969 2972 2994 3002 3007 3010 3025 3026 3029 3045 3099", "to_the_nearest_spectators_Å": ["H26–H(l) 1.89", "H23–H(l) 2.06", "Cl30–H(l) 2.51"], "structure_Å": "Mo1 0.00 0.00 2.09; C2 -0.65 -4.15 3.09; H3 -1.47 -4.36 2.37; H4 0.29 -4.48 2.63; H5 -0.85 -4.76 3.99; C6 -0.61 -2.68 3.43; C7 -2.00 -2.24 3.90; H8 -2.35 -2.89 4.72; H9 -1.99 -1.20 4.27; H10 -2.72 -2.30 3.07; C11 0.40 -2.45 4.57; H12 0.40 -1.40 4.88; H13 1.42 -2.71 4.25; H14 0.14 -3.06 5.44; N15 -0.22 -1.91 2.23; C16 1.11 1.57 4.55; H17 0.52 2.43 4.22; H18 1.51 1.77 5.55; H19 0.44 0.69 4.64; C20 2.27 1.28 3.57; C21 3.08 2.55 3.37; H22 3.91 2.38 2.66; H23 2.43 3.33 2.95; H24 3.50 2.90 4.33; C25 3.14 0.16 4.13; H26 3.86 -0.15 3.37; H27 3.69 0.49 5.03; H28 2.54 -0.72 4.39; N29 1.73 0.83 2.27; Cl30 -0.45 3.50 1.99; Cl31 -2.35 0.73 2.26; Mo(s) -0.96 0.72 -0.14; Mo(s) -0.04 -1.90 0.23; Mo(s) 1.83 0.78 0.27; Mo(s) -1.84 3.40 -0.09; Mo(s) 0.98 3.31 -0.08; Mo(s) -3.65 0.77 -0.05; H(l) 4.85 -1.66 2.81; H(l) 2.47 5.39 2.81; H(l) 0.02 5.39 3.57"}}, "notes": ["On the clean face, the Mo–Cl distance is already 3.14 Å in the minimum before the saddle, which is past what counts as a bond. ", "Where a top lies below the reactants or the products, the barrier is only the rise to the higher of those.", "In RPBE the reactant lies above the free molecule at this structure, so barriers and rates from that state mean little there."], "doubts": ["Some of these results are doubtful; see the notes after them."], "notes_on_the_results": {"doubts": ["On PET-MAD 9 of 56 starts of Mo((CH3)3CN)2Cl2* broke up, so it may split where it reaches the slab, as most of those starts put it in a ready hole in the layer. Its state is only the lowest that stayed whole.", "In rev-vdW-DF2 1 of 5 starts of Mo((CH3)3CN)2Cl2* on the clean face didn't stay as they were. The lowest of those became Mo((CH3)3CN)2Cl* + Cl*, 0.01 eV below the given state, which may be short-lived.", "On PET-MAD 58 of 112 starts of Mo((CH3)3CN)2Cl2* on the clean face broke up, so it may split as it lands. Its state is only the lowest that stayed whole.", "On a rigid slab the saddle has no imaginary mode, so its lowest one is left out of the rates."]}, "run_times": ["a search for a fragment's layers with the learned potential PET-MAD (226 atoms): 4,236 s on 16 vCPUs (AMD EPYC).", "anneals by molecular dynamics, and relaxations with a learned potential, and not DFT (156 atoms): 129 s on one shared H100.", "relaxations with a learned potential, and not DFT (156 atoms): 2 s on one shared H100.", "rev-vdW-DF2 relaxation of a slab in our DFT code, 4 runs (156 atoms): 178 to 287 s each on 16 vCPUs (AMD EPYC).", "a run of our DFT code that needed more memory, 2 runs (156 to 187 atoms): 284 to 296 s each on 16 vCPUs (AMD EPYC).", "rev-vdW-DF2 single point on a slab in our DFT code, with a search for lower electronic states, 2 runs (156 to 187 atoms): 275 to 442 s each on 32 vCPUs (AMD EPYC, Intel Xeon).", "a search for a fragment's poses with the learned potential PET-MAD (131 atoms): 2,173 s on 16 vCPUs (AMD EPYC).", "a search for a step's saddles with the learned potential PET-MAD, 2 runs (131 to 187 atoms): 1,099 to 1,908 s each on 16 vCPUs (AMD EPYC).", "a search for a fragment's poses among spectators with the learned potential PET-MAD (187 atoms): 2,008 s on 16 vCPUs (AMD EPYC).", "rev-vdW-DF2 search for a saddle and its ends in our DFT code, with the learned potential PET-MAD choosing the steps (187 atoms): 1,718 s on 16 vCPUs (AMD EPYC).", "r²SCAN+rVV10 single point on a slab in our DFT code, with a search for lower electronic states, 2 runs (156 to 187 atoms): 318 to 333 s each on 16 vCPUs (AMD EPYC).", "optB88-vdW single point on a slab in our DFT code, with a search for lower electronic states, 2 runs (156 to 187 atoms): 130 to 171 s each on 16 vCPUs (AMD EPYC).", "RPBE single point on a slab in our DFT code, with a search for lower electronic states, 2 runs (156 to 187 atoms): 92 to 115 s each on 16 vCPUs (AMD EPYC).", "rev-vdW-DF2 single point on a slab in our DFT code, with a search for lower electronic states (156 atoms): 101 s on 16 vCPUs (AMD EPYC).", "rev-vdW-DF2 force constants of an adsorbate by finite differences in our DFT code, 6 runs (187 atoms): 1,177 to 2,221 s each on 16 vCPUs (AMD EPYC, Intel Xeon)."]}